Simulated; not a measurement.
{"material": "Ni(111) on SrO(110) (rock salt structure)", "family": "metal films on oxides and halides", "design": {"metal": "Ni(111)", "substrate": "SrO(110)"}, "interface": "Ni(111) on SrO(110) (rock salt structure)", "metal_structure": "fcc", "model": "A clean film on a clean face, at 0 K. It is strained to a common cell with at least six of its atoms to a layer, and never to a smaller one or a multiple of that, even where the two lattices match, so it usually meets the face at many different sites. The work of adhesion is the work to part them, or twice the metal's surface energy if that is less. The contact angle follows from it by the Young–Dupré equation.", "method": "r²SCAN+rVV10 with PAW at 450 eV, in the DFT code. The learned potential PET-MAD searched for the face's reconstruction and the film's placing, and DFT relaxed the lowest that it found, with the ceramic's lower half held and the film's outer layers rigid. There is no dipole correction. Each material's crystal and surface energy, and an insulator's band edges, were calculated once beforehand, and aren't among this design's timed runs.", "check_against_measurements": {"summary": "The work of adhesion was compared with published wetting, mostly read at second hand (Harding 1970, Ogino 1973, Li 1992, Gladkikh 2015, and others). Nearly all is of liquid drops, whose works were divided by 0.78, the median ratio of the liquids' measured tensions to the calculated surface energies. On 46 pairs, changes were 0.73 J/m² off, against 0.84 for predicting none, but changes of substrate alone were no better than predicting none, and Fe, Co and Ni on silica came out about 1 J/m² too low. So the least change is supported only for a change of metal. A single contact angle, fitted to all pairs, does better, at 0.60. Pairs that reacted in the laboratory were left out, though some are allowed here, such as Ti on MgO. The angle was not scored, and the height and the barrier are unchecked. Three pairs that were found later, on Y₂O₃ and BaTiO₃, were missed by 0.4 to 0.6 J/m², and leave those figures nearly as they are. Only 16 of the listed crystals were compared, so the rest are unchecked, as are films of Sb, Bi and compounds.", "properties": {"work of adhesion": {"bar": "missed, with an error in a change of 0.73 J/m² where at most 0.45 was allowed, and 73% of signs right where 80% were needed", "least_change_taken_as_resolved": "0.8 J/m²"}}, "failed": {"a work of adhesion's change between two substrates": "an error in a change of 0.68 J/m², against a bar of 0.45 and 0.60 for predicting no change"}}, "warnings": ["The pair was screened for reactions by a potential with no spin, which can miss this metal's."], "work_of_adhesion_J_per_m2": 1.52, "work_to_part_J_per_m2": 1.52, "work_to_part_before_sides_relax_J_per_m2": 2.26, "work_to_part_by_PET_MAD_J_per_m2": 1.28, "given_back_as_sides_relax_J_per_m2": {"film": 0.62, "ceramic": 0.12}, "contact_angle_degrees": 113, "metal_surface_energy_J_per_m2": 2.47, "ceramic_surface_energy_mean_of_both_faces_J_per_m2": 1.51, "first_layer_above_highest_ceramic_atom_angstrom": 2.35, "first_layer_to_nearest_ceramic_atom": {"Ni–O": {"least_angstrom": 1.96, "mean_angstrom": 2.94, "film_atoms": 11, "film_atoms_near_the_least": 3, "near_means_within_angstrom": 0.35}, "Ni–Sr": {"least_angstrom": 2.73, "mean_angstrom": 3.08, "film_atoms": 11, "film_atoms_near_the_least": 7, "near_means_within_angstrom": 0.35}}, "in_the_top_angstrom_of_a_cell_of_the_bare_face": "1 Sr and 1 O", "area_angstrom2": 56.1, "film_principal_strains": [0.0219, -0.0417], "angle_as_laid_between_film_shortest_in_plane_bond_and_face_shortest_repeat_degrees": 11.4, "k_mesh": [4, 3, 1], "electron_barrier_with_HSE06_edges_eV": 1.98, "ceramic_HSE06_gap_on_its_mesh_eV": 4.79, "barrier_range_over_the_middle_atoms_eV": 0.58, "barrier_definition": "The bulk's HSE06 conduction edge, lined up on the electrostatic potential at the slab's middle atoms, less the slab's r²SCAN+rVV10 Fermi level. The range is the span of those atoms' line-ups. That span is between single sites of a thin, relaxed slab, and isn't the mean's error. In 173 test designs the innermost atoms alone moved the mean by at most about 0.25 eV.", "bulk_HSE06_and_r2SCAN_edges_seconds_on_16_CPUs": 6, "structure_relaxed_by_PET_MAD": {"cell_angstrom": [[3.635, 5.14, 0.0], [-7.269, 5.14, 0.0], [0.0, 0.0, 26.549]], "elements": ["O", "O", "O", "Sr", "Sr", "Sr", "O", "O", "O", "Sr", "Sr", "Sr", "O", "O", "O", "Sr", "Sr", "Sr", "O", "O", "O", "Sr", "Sr", "Sr", "O", "O", "O", "Sr", "Sr", "Sr", "Ni", "Ni", "Ni", "Ni", "Ni", "Ni", "Ni", "Ni", "Ni", "Ni", "Ni", "Ni", "Ni", "Ni", "Ni", "Ni", "Ni", "Ni", "Ni", "Ni", "Ni", "Ni", "Ni", "Ni", "Ni", "Ni", "Ni", "Ni", "Ni", "Ni", "Ni", "Ni", "Ni", "Ni", "Ni", "Ni", "Ni", "Ni", "Ni", "Ni", "Ni", "Ni", "Ni", "Ni"], "positions_angstrom": [[-3.635, 7.71, 5.587], [-0.0, 2.57, 5.587], [-0.0, 7.71, 5.587], [-3.636, 5.14, 5.5], [3.634, 5.14, 5.5], [-0.001, 5.14, 5.5], [-1.818, 5.14, 7.137], [-5.453, 5.14, 7.137], [1.816, 5.14, 7.137], [-1.818, 7.71, 7.178], [1.817, 2.57, 7.178], [-1.818, 2.57, 7.178], [-3.635, 7.71, 9.046], [0.0, 2.57, 9.046], [-3.635, 2.57, 9.046], [-3.635, 5.14, 9.046], [0.0, 0.0, 9.046], [-0.0, 5.14, 9.046], [-1.845, 5.145, 10.863], [-5.421, 5.158, 10.861], [1.802, 5.116, 10.809], [-1.788, 7.712, 10.935], [1.832, 2.578, 10.892], [-1.843, 2.562, 10.858], [-3.604, 7.842, 12.633], [-0.106, 2.541, 12.646], [-3.549, 2.446, 12.658], [-3.639, 5.164, 12.609], [-0.017, 0.062, 12.507], [-0.009, 5.048, 12.547], [0.527, 7.254, 14.478], [3.566, 9.877, 15.236], [2.982, 7.579, 14.484], [-1.153, 8.91, 15.098], [-1.69, 6.556, 15.069], [1.258, 9.416, 15.104], [-2.722, 10.748, 15.156], [-3.389, 8.231, 14.492], [-0.413, 11.228, 15.219], [-5.07, 10.428, 15.093], [-2.043, 13.142, 15.054], [1.685, 7.994, 16.897], [0.972, 5.733, 17.077], [3.968, 8.498, 17.071], [-0.017, 9.886, 17.097], [-0.624, 7.56, 17.01], [2.271, 10.386, 17.105], [-1.677, 11.807, 17.102], [-2.327, 9.442, 17.072], [0.664, 12.293, 17.044], [-3.991, 11.347, 17.04], [-4.609, 8.993, 16.969], [2.664, 9.047, 19.048], [2.004, 6.71, 19.048], [1.343, 4.374, 19.048], [1.012, 10.916, 19.048], [0.352, 8.579, 19.048], [-0.309, 6.243, 19.048], [-0.64, 12.785, 19.048], [-1.301, 10.448, 19.048], [-1.962, 8.112, 19.048], [-2.953, 12.318, 19.048], [-3.614, 9.981, 19.048], [0.682, 7.178, 21.049], [3.656, 9.981, 21.049], [2.995, 7.645, 21.049], [-0.97, 9.047, 21.049], [-1.631, 6.71, 21.049], [1.343, 9.514, 21.049], [-2.622, 10.916, 21.049], [-3.283, 8.579, 21.049], [-0.309, 11.383, 21.049], [-4.935, 10.449, 21.049], [-1.962, 13.252, 21.049]]}, "structure_relaxed_by_DFT": {"cell_angstrom": [[3.635, 5.14, 0.0], [-7.269, 5.14, 0.0], [0.0, 0.0, 26.549]], "elements": ["O", "O", "O", "Sr", "Sr", "Sr", "O", "O", "O", "Sr", "Sr", "Sr", "O", "O", "O", "Sr", "Sr", "Sr", "O", "O", "O", "Sr", "Sr", "Sr", "O", "O", "O", "Sr", "Sr", "Sr", "Ni", "Ni", "Ni", "Ni", "Ni", "Ni", "Ni", "Ni", "Ni", "Ni", "Ni", "Ni", "Ni", "Ni", "Ni", "Ni", "Ni", "Ni", "Ni", "Ni", "Ni", "Ni", "Ni", "Ni", "Ni", "Ni", "Ni", "Ni", "Ni", "Ni", "Ni", "Ni", "Ni", "Ni", "Ni", "Ni", "Ni", "Ni", "Ni", "Ni", "Ni", "Ni", "Ni", "Ni"], "positions_angstrom": [[-3.635, 7.71, 5.587], [-0.0, 2.57, 5.587], [-0.0, 7.71, 5.587], [-3.636, 5.14, 5.5], [3.634, 5.14, 5.5], [-0.001, 5.14, 5.5], [-1.818, 5.14, 7.137], [-5.453, 5.14, 7.137], [1.816, 5.14, 7.137], [-1.818, 7.71, 7.178], [1.817, 2.57, 7.178], [-1.818, 2.57, 7.178], [-3.635, 7.71, 9.046], [0.0, 2.57, 9.046], [-3.635, 2.57, 9.046], [-3.635, 5.14, 9.046], [0.0, 0.0, 9.046], [0.0, 5.14, 9.046], [-1.844, 5.137, 10.852], [-5.414, 5.159, 10.857], [1.81, 5.12, 10.801], [-1.792, 7.71, 10.922], [1.845, 2.576, 10.89], [-1.836, 2.558, 10.85], [-3.596, 7.854, 12.632], [-0.073, 2.557, 12.636], [-3.552, 2.435, 12.615], [-3.622, 5.136, 12.587], [-0.013, 0.086, 12.486], [-0.002, 5.043, 12.514], [0.532, 7.233, 14.491], [3.568, 9.915, 15.235], [2.971, 7.596, 14.531], [-1.123, 8.928, 15.147], [-1.701, 6.573, 15.121], [1.264, 9.408, 15.152], [-2.72, 10.755, 15.182], [-3.366, 8.287, 14.534], [-0.416, 11.252, 15.222], [-5.064, 10.426, 15.123], [-2.035, 13.136, 15.091], [1.661, 8.023, 16.991], [0.968, 5.749, 17.105], [3.956, 8.511, 17.098], [-0.012, 9.902, 17.132], [-0.654, 7.576, 17.064], [2.284, 10.396, 17.142], [-1.689, 11.811, 17.138], [-2.332, 9.448, 17.118], [0.642, 12.291, 17.067], [-4.003, 11.351, 17.075], [-4.621, 8.994, 17.009], [2.641, 9.039, 19.101], [1.98, 6.703, 19.101], [1.319, 4.366, 19.101], [0.989, 10.909, 19.101], [0.328, 8.572, 19.101], [-0.333, 6.236, 19.101], [-0.663, 12.778, 19.101], [-1.324, 10.441, 19.101], [-1.985, 8.105, 19.101], [-2.976, 12.31, 19.101], [-3.637, 9.974, 19.101], [0.658, 7.17, 21.103], [3.632, 9.974, 21.103], [2.971, 7.638, 21.103], [-0.994, 9.04, 21.103], [-1.655, 6.703, 21.103], [1.319, 9.507, 21.103], [-2.646, 10.909, 21.103], [-3.307, 8.572, 21.103], [-0.333, 11.376, 21.103], [-4.959, 10.441, 21.103], [-1.985, 13.245, 21.103]]}, "run_times": ["search of a film's placings with PET-MAD (74 atoms): 40 s on 16 vCPUs (Intel Xeon).", "r²SCAN+rVV10 relaxation of a slab, 5 runs (30 to 74 atoms): 18 to 995 s each on 16 vCPUs (AMD EPYC).", "r²SCAN+rVV10 levels of a slab (74 atoms): 122 s on 16 vCPUs (AMD EPYC)."]}